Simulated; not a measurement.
{"formula": "C7H10NO6P", "space_group": "P-1", "property": "refractive index and optical absorption", "method": {"name": "r²SCAN+rVV10 by independent particles, moved to HSE06's gap, without excitons, local fields, phonons or spin–orbit coupling", "program": "dft", "known_error": "In our tests on three crystals of molecules or rare-gas atoms the refractive index was 6 to 9% too high, partly because their relaxed cells are denser than the measured ones."}, "notes": ["Local fields, which are strong in a molecule or a molecular ion, would lower the index most along its bonds, and can halve the birefringence, though they hardly changed a carbonate's.", "The onsets rest on HSE06's gap, which is too narrow in such crystals, and leave out excitons, which lower a real edge and so take back much of that error, or reverse it. In our two tests, that gap lay 0.3 and 0.4 eV above the measured edge of absorption.", "Coordinates of k are in the reciprocal axes of the conventional cell.", "The remaining notes are on the crystal's structure and ground state.", "In a crystal of molecules, the gap in r²SCAN+rVV10 was typically 35 to 45% narrower than by G₀W₀ in our tests."], "structure": {"cell": {"a": 4.806, "b": 9.8, "c": 10.181, "alpha": 106.78, "beta": 100.27, "gamma": 94.4}, "sites": [["C", "2i", 0.0339, 0.1833, 0.4488], ["C", "2i", 0.0908, 0.7426, 0.3232], ["C", "2i", 0.1206, 0.3769, 0.7168], ["C", "2i", 0.1308, 0.8387, 0.4586], ["C", "2i", 0.2399, 0.3033, 0.4896], ["C", "2i", 0.274, 0.7645, 0.2265], ["C", "2i", 0.2831, 0.4003, 0.6239], ["H", "2i", -0.0042, 0.8928, 0.6552], ["H", "2i", 0.0219, 0.5404, 0.8777], ["H", "2i", 0.1544, 0.0056, 0.91], ["H", "2i", 0.2061, 0.4239, 0.9339], ["H", "2i", 0.2936, 0.9312, 0.491], ["H", "2i", 0.3716, 0.3185, 0.4176], ["H", "2i", 0.3763, 0.543, 0.8763], ["H", "2i", 0.3315, 0.8135, 0.839], ["H", "2i", 0.4486, 0.4923, 0.6594], ["H", "2i", 0.4609, 0.1045, 0.8044], ["P", "2i", 0.2257, 0.2072, 0.0795], ["O", "2i", 0.0465, 0.8451, 0.8852], ["O", "2i", 0.2405, 0.1087, 0.9268], ["O", "2i", 0.262, 0.3623, 0.0818], ["O", "2i", 0.2871, 0.6719, 0.1188], ["O", "2i", 0.4278, 0.8936, 0.2681], ["O", "2i", 0.4776, 0.1813, 0.1873], ["N", "2i", 0.1845, 0.4771, 0.8581]], "relaxed_in": "r²SCAN+rVV10", "starting_structure": "a measured one from the Crystallography Open Database"}, "values": {"refractive_index_at_long_wavelengths": 1.7, "electronic_permittivity": 2.88, "refractive_index_at_589_nm": 1.73, "refractive_index_at_589_nm_by_polarisation": {"at 47° from b": 1.52, "at 45° from b": 1.8, "at 32° from c": 1.86}, "birefringence_at_long_wavelengths": 0.307, "birefringence_at_589_nm": 0.346, "abbe_number": 27, "onset_of_direct_absorption_at_1_per_μm_eV": 4.74, "onset_above_band_gap_eV": 0.06, "onset_of_direct_absorption_at_10_per_μm_eV": 4.8, "direct_absorption_at_589_nm_per_μm": 0, "efficiency_of_an_ideal_solar_cell_0.5_μm_thick_by_direct_absorption_percent": 0.0}, "ground_state": {"method": "r²SCAN+rVV10", "program": "dft", "energy_above_hull_meV_per_atom": 128, "magnetic_order": "none"}, "notes_on_the_results": {"notes": ["Every transition is moved up by 0.82 eV, which makes the least direct gap 4.74 eV, as in HSE06. The band gap in HSE06 is 4.68 eV, and without phonons nothing is absorbed between the two.", "The transition across r²SCAN+rVV10's least direct gap, at the zone-boundary point k = (0, 0.5, −0.5), is weak: its Kane energy 2|p|²/m is 0.93 eV, as a mean over polarisations. The first transition at that point whose mean Kane energy is 1 eV or more lies 1.01 eV higher. But absorption is strong just above that gap, so the transition across the least direct gap doesn't describe the edge.", "Some polarisation reaches 1 per μm at 4.74 eV, and at 4.96 eV all of them do, a spread of 0.22 eV. The first polarisation lies at 45° from b and the last at 50° from b, 89° apart.", "Up to 12 eV, the mean ε₂, smoothed by 0.1 eV, has peaks of 3.1 at 5.1 eV, 3.3 at 6.2 eV, 1.0 at 7.8 eV and 1.3 at 9.2 eV.", "The remaining notes are on the crystal's structure and ground state.", "Its volume ends 5% smaller than in the measured structure from which it began. The calculation leaves out thermal and zero-point expansion."]}, "run_times": {"this_property": ["HSE06 single point with band energies (50 atoms, 16 k-points, bands at 4 k-points): 25 s on 16 vCPUs (AMD EPYC).", "r²SCAN+rVV10 single point with independent-particle optics (50 atoms, 48 k-points, 198 bands, k·p interpolation between the k-points): 48 s on 16 vCPUs (AMD EPYC).", "r²SCAN+rVV10 single point with independent-particle optics (50 atoms, 48 k-points, 1 k-point for the optics, 73 empty bands): 30 s on 16 vCPUs (AMD EPYC).", "Together these used 27 vCPU-minutes."]}}